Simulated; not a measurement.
{"formula": "Rb2SrYbAs2", "space_group": "P-4m2", "property": "Bader charges", "method": {"name": "r²SCAN+rVV10, with Bader's analysis of the density", "program": "our DFT code", "known_error": "In our tests on over 100 crystals, our DFT code's and VASP's mean charges of an element differed by 0.01 e in the median, and by about 0.3 e at most, in perchlorates, where our DFT code's match a calculation with all the electrons."}, "notes": ["A Bader charge is not an oxidation state: in a salt it's usually smaller, and in an alloy it also counts how the atoms share the space.", "Our own script averages the atoms' charges, and gives any maximum of the density on a bond between two like atoms of a non-metal or metalloid to those atoms.", "The values leave out spin–orbit coupling.", "The remaining notes are on the crystal's structure and ground state.", "r²SCAN binds trivalent Yb too weakly, by about 0.6 eV for each Yb atom beyond its usual error, and divalent YbCl₂ by 0.4, in our tests against measurement.", "r²SCAN puts ytterbium's filled 4f states too high, so the real gap may be much wider than r²SCAN's.", "With spin–orbit coupling a gap in r²SCAN+rVV10 is usually too narrow, so it needn't be nearer the real one than the gap without."], "structure": {"cell": {"a": 5.232, "c": 7.964}, "sites": [["Rb", "2g", 0, 0.5, 0.377], ["Sr", "1a", 0, 0, 0], ["Yb", "1b", 0.5, 0.5, 0], ["As", "2g", 0, 0.5, 0.8103]], "relaxed_in": "r²SCAN+rVV10", "starting_structure": "a calculated one from the Open Quantum Materials Database"}, "values": {"mean_charges_e": {"Rb": 0.72, "Sr": 1.32, "Yb": 1.29, "As": -2.02}, "mean_basin_volumes_Å3": {"Rb": 33.9, "Sr": 21.0, "Yb": 21.8, "As": 53.6}}, "ground_state": {"method": "r²SCAN+rVV10", "program": "our DFT code", "energy_above_hull_meV_per_atom": 53, "magnetic_order": "none"}, "notes_on_the_results": {"notes": ["The remaining notes are on the crystal's structure and ground state.", "Spin–orbit coupling takes the ground state's density of states at the Fermi level from 0.00 to 2.72 per eV per atom."]}, "run_times": {"this_property": ["Our DFT code, r²SCAN+rVV10 single point with Bader charges (6 atoms, 245 k-points): 38 s on 4 vCPUs (Intel Xeon)."]}}